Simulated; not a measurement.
{"formula": "Na2HgSnCl6", "space_group": "R3", "property": "refractive index and optical absorption", "method": {"name": "r²SCAN+rVV10 by independent particles, moved to HSE06's gap, without excitons, local fields, phonons or spin–orbit coupling", "program": "dft", "known_error": "In our tests on 54 crystals with direct gaps over 1.2 eV, it missed the refractive index measured below the gap by 3% on average, while Abbe numbers were about a quarter too high, and absorption near the edge was often only half the measured."}, "notes": ["If p, d or f levels of Hg form a band edge, spin–orbit coupling mixes them, which can brighten a weak or forbidden transition, though not one that parity forbids.", "The onsets share the error of HSE06's gap. In our tests on 31 oxides and halides of Zn, Cd, Ga, In, Ge, Sn or Sb, HSE06's gap was nearly always narrower than the measured one, by 0.55 eV on average.", "Coordinates of k are in the reciprocal axes of the conventional cell.", "The remaining notes are on the crystal's structure and ground state.", "The gap of a halide in r²SCAN+rVV10 is typically 25 to 35% too narrow, by our tests."], "values": {"refractive_index_at_long_wavelengths": 1.97, "electronic_permittivity": 3.89, "refractive_index_at_589_nm": 2.1, "refractive_index_at_589_nm_by_polarisation": {"across c": 2.1, "along c": 2.11}, "birefringence_at_long_wavelengths": 0.001, "birefringence_at_589_nm": 0.008, "abbe_number": 6.6, "onset_of_direct_absorption_at_1_per_μm_eV": 2.96, "onset_above_band_gap_eV": 0.38, "onset_of_direct_absorption_at_10_per_μm_eV": 2.96, "direct_absorption_at_589_nm_per_μm": 0, "efficiency_of_an_ideal_solar_cell_0.5_μm_thick_by_direct_absorption_percent": 4.2}, "structure": {"cell": {"a": 6.928, "c": 18.752}, "sites": [["Na", "3a", 0, 0, 0], ["Na", "3a", 0, 0, 0.4988], ["Hg", "3a", 0, 0, 0.6982], ["Sn", "3a", 0, 0, 0.1984], ["Cl", "9b", 0.023, 0.3458, 0.7632], ["Cl", "9b", 0.0325, 0.6663, 0.2673]], "relaxed_in": "r²SCAN+rVV10", "starting_structure": "a calculated one from the Alexandria database"}, "ground_state": {"method": "r²SCAN+rVV10", "program": "dft", "energy_above_hull_meV_per_atom": 73, "magnetic_order": "none"}, "notes_on_the_results": {"notes": ["Every transition is moved up by 0.67 eV, which makes the least direct gap 2.96 eV, as in HSE06. The band gap in HSE06 is 2.58 eV, and without phonons nothing is absorbed between the two.", "The transition across r²SCAN+rVV10's least direct gap, at a point near k = (0.55, −0.2, 0.78), is weak: its Kane energy 2|p|²/m is 0.80 eV, as a mean over polarisations (1.1 across c and 0.26 along c). The first transition at that point whose mean Kane energy is 1 eV or more lies 2.23 eV higher. But absorption is strong just above that gap, so the transition across the least direct gap doesn't describe the edge.", "Up to 10 eV, the mean ε₂, smoothed by 0.1 eV, has peaks of 4.4 at 3.1 eV, 5.8 at 5.1 eV and 4.0 at 7.0 eV.", "Sunlight (AM1.5G) offers 5.3 mA/cm² above the band gap of 2.58 eV, of which a film 500 nm thick on a mirror, with no reflection at its front, absorbs 2.0 by direct transitions. With only the radiative loss of a perfect absorber with that gap, a film's efficiency would be 4.2%. With so indirect a gap a real film also absorbs with a phonon's help, as silicon does, and could be far more efficient."]}, "run_times": {"this_property": ["HSE06 single point with band energies (10 atoms, 50 k-points, bands at 3 k-points): 18 s on 16 vCPUs (AMD EPYC).", "r²SCAN+rVV10 single point with independent-particle optics (10 atoms, 4×4×4 k-mesh, 95 bands, k·p interpolation between the k-points): 39 s on 4 vCPUs (Intel Xeon).", "r²SCAN+rVV10 single point with independent-particle optics (10 atoms, 4×4×4 k-mesh, 1 k-point for the optics, 19 empty bands): 56 s on 4 vCPUs (Intel Xeon).", "Together these used 11 vCPU-minutes."]}}